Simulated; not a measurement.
{"film": "amorphous Nb₂O₅", "gas": "H₂", "method": "Plane-wave PAW DFT in VASP 6.6.1, at Γ, in fixed periodic cells with one neutral molecule or atom of the gas. The learned potential PET-MAD-S 1.6, with D3, proposed the sites and paths, and chose the optimiser's steps. Any structure here was then relaxed on r²SCAN+rVV10's own forces, with a cutoff of 400 eV and VASP's standard PAW datasets for most non-metals. Those settings also gave the vibrations, and leave multiple bonds such as N₂'s about 1% too long. Energies are single points at those structures, with more accurate datasets and a cutoff of 600 eV, in r²SCAN+rVV10, rev-vdW-DF2, PBE0-D3(BJ) and r²SCAN. The last lacks long-range dispersion, and any of them may prefer another site or path than the first's. Spin is assumed to be absent. Energies have no zero-point or thermal term, unless they say so.", "cells": "The film is modelled by 6 periodic cells, with no surface, which were chosen from 8 for a low energy and a wide gap. First the learned potential PET-MAD-S 1.6 quenched them from the melt at a median of about 60 K/ps, with springs to keep hot anions from pairing. r²SCAN, in an earlier build of our DFT code, then aged each by keeping whichever of over 100 local disturbances lowered it, and r²SCAN+rVV10 relaxed it to zero stress. This case tried 5 of them, with their atoms relaxed again in VASP.", "check_against_measurements": "This case has no verdict of its own. r²SCAN+rVV10's medians, with zero-point energy, were compared with measurements by marks that were set beforehand. Plain, melt-quenched amorphous SiO₂ passes, against silica glass. For He, Ne, H₂, O₂, Ar and N₂ the barriers to diffusion are off by 0.11 eV (14%) on average, and the permeabilities, at 200 to 1,000 °C, by a factor of 5. With Kr too, the permeabilities' activation energies are off by 0.16 eV (19%). Ar's barriers are too high, and O₂'s and N₂'s too low. SiO₂ of ordinary density that was built by bond switching is too open: its permeabilities are about 30 times too high, and their activation energies just miss their mark of 25%. A looser set of four barriers to diffusion, whose real films may differ from these cells, is off by 44%, and misses its mark of 35%. He's in amorphous ZrSiO₄ is within 1%, and water's is too low by under 10% in SiO₂ and by about a quarter in porous SiCOH, but H₂'s in hydrogenated carbon is six times too high. Against membranes that probably have pores or defects, with no mark, the activation energies of He and H₂ in SiC:H are six to eight times too high, and in the most methylated SiCOH, He's is about 20% too high and CO₂'s a third of the measured one. So a deposited film may pass a gas far more easily than these cells do.", "known_errors": "These are of the barrier to permeation in r²SCAN+rVV10, with percentages of the values' mean size. A case's cells scatter by 0.42 eV (37%) on average, as a standard deviation, so a median of five is itself rough. In cells of 22 films, nearly all of light elements, eight k-points or single points in a second code (our DFT code) each moved it by under 0.01 eV (under 1%) on average. Relaxing at the final settings moved it by 0.02 eV (1%), mostly through one cell that fell by a fifth. In the learned potential, eight copies of the cell with one molecule lowered it by 0.04 eV (3%) on average, and by up to 0.12 eV, in the 20 that converged. A harder search from another seed gave the same value, to 0.03 eV, in 24 of 28 cells, a lower one in two, a higher one in one, and no path in one. ", "film_alone": {"atoms_in_a_cell": {"Nb": 30, "O": 75}, "density_g_per_cm3": 4.39, "median_gap_at_Γ_eV": {"r²SCAN+rVV10": 3.18, "rev-vdW-DF2": 2.82, "PBE0-D3(BJ)": 4.95, "r²SCAN": 3.19}}, "definitions": "A cell's path is the lowest that was found on which the gas can go on without end, in any one direction, through the periodic film. A window is a narrow place between two voids, and a top is a maximum of the energy along a path. The barrier to permeation is the highest top's energy minus the free gas's, and is negative where the whole path lies below that. The barrier to diffusion is that top's energy minus the cell's lowest site's, for a gas that has come to equilibrium among the sites. The gas has to stay whole, with no new covalent bond, though it may bind to a metal's ion, and H₂O, NH₃, HF and H₂ to any cation. Nothing here includes pinholes, cracks, grain boundaries, pores wider than a cell or transport after a reaction, any of which can carry far more in a real film. The potential searched the windows, dropping any hop in which the gas reacts, and it alone shows that a path joins up. DFT converged those of its tops that could be the highest, and their rivals, and then relaxed to both sides of the highest. A ring is a loop of the film's bonds at that top. The gas is followed in straight lines from the top to the minima on both sides, and may cross the smallest ring well before or after the top, which counts only if that ring is still whole. A larger ring is also named if one was found around the gas at the top. A top's lowest vibration is taken for the one along the path, and is left out. The gas's vibrations are harmonic, with the film held. One whose force constant is negative or under 0.05 eV/Å² is listed as soft, and is raised to that wherever it's used. The film's strain energy is that of its atoms as they stand, with the gas taken away, minus the relaxed film's. Two of the film's atoms count as bonded up to 0.33 Å beyond their covalent radii's sum, but not a metal to a metal, Si or Ge, nor two cations that only share an edge. A bond is listed as broken or made only if their distance also changes by more than 0.5 Å.", "cells_with_a_value": 5, "median_barrier_to_permeation_eV": {"r²SCAN+rVV10": 0.7, "rev-vdW-DF2": 0.77, "PBE0-D3(BJ)": 0.69, "r²SCAN": 0.81}, "methods_with_dispersion_agree_on_that": {"on_the_sign": true, "spread_eV": 0.08, "as_a_percent_of_r²SCAN+rVV10's": 11}, "median_barrier_to_diffusion_eV": {"r²SCAN+rVV10": 0.86, "rev-vdW-DF2": 0.87, "PBE0-D3(BJ)": 0.83, "r²SCAN": 0.86}, "r²SCAN+rVV10's_medians_with_the_gas's_zero-point_energy_eV": {"permeation": 0.84, "diffusion": 0.89}, "rough_permeability": {"about": "By transition-state theory at each cell's highest top alone: (kT/h) × (q_top/q_gas) × exp(−E/kT) × L²/(3V) ÷ RT. E is the barrier to permeation with no zero-point energy, L the path's repeat and V the cell's volume. q_top is the partition function of the gas's vibrations there, less the lowest, and q_gas the free ideal gas's in a unit volume, both from the bottoms of their wells. Every method takes r²SCAN+rVV10's vibrations. For a dilute gas, the flux through a film is this times the difference in pressure, divided by the thickness. It leaves out other paths and tops, tunnelling, the film's own motion and any change in the film on heating. It's therefore uncertain by a power of ten at best, and by many where the barrier is high, the film is cold or the cells differ.", "median_log10_of_mol_per_m_s_Pa": {"25 °C": {"r²SCAN+rVV10": -26.7, "rev-vdW-DF2": -27.9, "PBE0-D3(BJ)": -26.5, "r²SCAN": -28.5}, "200 °C": {"r²SCAN+rVV10": -21.7, "rev-vdW-DF2": -22.4, "PBE0-D3(BJ)": -21.6, "r²SCAN": -22.9}, "400 °C": {"r²SCAN+rVV10": -19.1, "rev-vdW-DF2": -19.7, "PBE0-D3(BJ)": -19.1, "r²SCAN": -20.0}}, "r²SCAN+rVV10's_in_each_cell": {"25 °C": [-31.9, -28.9, -23.6, -26.7, -17.2], "200 °C": [-25.0, -23.2, -19.8, -21.7, -15.6], "400 °C": [-21.5, -20.3, -17.8, -19.1, -14.7]}}, "by_cell": {"cell 1": {"search": "The potential tried 73 windows and relaxed 56 hops among 34 sites, in 35,922 force calls. The path repeats after 11.4 Å. DFT was run at 3 of its 11 tops, and at 1 of rival paths.", "highest_top": {"energy_above_the_free_gas_eV": {"r²SCAN+rVV10": 0.99, "rev-vdW-DF2": 1.08, "PBE0-D3(BJ)": 0.82, "r²SCAN": 1.11}, "r²SCAN+rVV10": {"it_is": "a converged saddle", "zero-point_energy_above_the_free_gas's_eV": 0.15, "gas's_wavenumbers_per_cm": [320, 430, 640, 920, 4500], "gas's_bonds_Å": [0.734], "nearest_contacts_Å": "H···O 2.12, H···O 2.13, H···O 2.29, H···O 2.42, H···O 2.73, H···O 2.73", "gas's_Bader_charge": 0.0, "from_its_centre_to_the_untouched_film's_nearest_atom_Å": 1.75, "film's_largest_move_Å": "O 0.43", "film's_strain_energy_eV": 0.39, "film's_bonds_changed": "none", "gas's_atoms_from_its_centre_Å": "H 0.26 -0.03 0.26; H -0.26 0.03 -0.26", "film's_atoms_within_4_Å_of_that_centre": "O -1.16 -0.33 1.81; O 0.30 -1.27 -1.85; O 1.72 0.90 -1.24; O 0.13 2.32 0.80; O -1.09 -2.55 0.03; O 2.12 -1.96 -0.25; Nb -0.98 1.66 2.26; Nb 1.33 2.73 -0.56; Nb 2.50 -0.68 -1.70; Nb 0.52 -3.04 -0.85; Nb -1.75 -2.00 1.84; O -2.92 -0.43 -1.50; O 1.07 1.40 3.01; O -0.48 0.95 -3.33; Nb -0.92 -0.90 -3.32; O -2.59 2.00 1.55; O 0.21 3.07 -1.98; O 2.26 -2.01 2.40"}}, "barrier_to_diffusion_eV": {"r²SCAN+rVV10": 1.14, "rev-vdW-DF2": 1.19, "PBE0-D3(BJ)": 0.98, "r²SCAN": 1.12}, "the_step_across_that_top_in_r²SCAN+rVV10": {"gas's_move_Å": 3.4, "film's_largest_move_Å": 0.3, "smallest_ring_found_that_the_gas_passes_through": "Nb₅O₅", "top_above_the_minima_on_its_two_sides,_at_the_relaxations'_settings_eV": [0.71, 0.66]}}, "cell 2": {"search": "The potential tried 73 windows and relaxed 65 hops among 43 sites, in 39,234 force calls. The path repeats after 10.9 Å. DFT was run at 2 of its 5 tops, and at 1 of rival paths.", "highest_top": {"energy_above_the_free_gas_eV": {"r²SCAN+rVV10": 0.8, "rev-vdW-DF2": 0.87, "PBE0-D3(BJ)": 0.75, "r²SCAN": 0.92}, "r²SCAN+rVV10": {"it_is": "a converged saddle", "zero-point_energy_above_the_free_gas's_eV": 0.16, "gas's_wavenumbers_per_cm": [430, 550, 660, 840, 4440], "gas's_bonds_Å": [0.738], "nearest_contacts_Å": "H···O 2.04, H···O 2.08, H···O 2.27, H···O 2.28, H···O 2.50, H···Nb 2.78", "gas's_Bader_charge": -0.01, "from_its_centre_to_the_untouched_film's_nearest_atom_Å": 2.03, "film's_largest_move_Å": "O 0.28", "film's_strain_energy_eV": 0.24, "film's_bonds_changed": "none", "gas's_atoms_from_its_centre_Å": "H -0.17 -0.22 -0.24; H 0.17 0.22 0.24", "film's_atoms_within_4_Å_of_that_centre": "O -1.63 -1.60 0.16; O -0.61 0.74 2.10; O 1.05 0.65 -1.95; O 0.16 2.49 0.20; O 1.76 -1.81 -0.32; Nb 0.01 2.26 -1.64; Nb -1.70 -0.81 2.11; Nb 2.63 -0.28 -1.37; O -0.11 -1.86 2.35; O 2.98 0.37 0.36; Nb 1.33 -2.55 1.32; O -1.90 1.98 -1.65; Nb 0.19 2.49 2.21; O -0.46 -2.32 -2.60; Nb -1.63 -2.96 -1.09; O -3.37 0.07 1.37; O 2.00 2.05 2.29; O -0.08 -3.88 0.67; O 2.51 -1.71 2.57"}}, "barrier_to_diffusion_eV": {"r²SCAN+rVV10": 0.87, "rev-vdW-DF2": 0.89, "PBE0-D3(BJ)": 0.83, "r²SCAN": 0.86}, "the_step_across_that_top_in_r²SCAN+rVV10": {"gas's_move_Å": 5.3, "film's_largest_move_Å": 0.3, "smallest_ring_found_that_the_gas_passes_through": "Nb₅O₅", "larger_ring_found_around_the_gas_at_the_top": "Nb₆O₆", "top_above_the_minima_on_its_two_sides,_at_the_relaxations'_settings_eV": [0.87, 0.16]}}, "cell 3": {"search": "The potential tried 73 windows and relaxed 29 hops among 26 sites, in 21,792 force calls. The path repeats after 11.9 Å. DFT was run at 1 of its 8 tops, and at 1 of rival paths.", "highest_top": {"energy_above_the_free_gas_eV": {"r²SCAN+rVV10": 0.51, "rev-vdW-DF2": 0.57, "PBE0-D3(BJ)": 0.48, "r²SCAN": 0.62}, "r²SCAN+rVV10": {"it_is": "a converged saddle", "zero-point_energy_above_the_free_gas's_eV": 0.14, "gas's_wavenumbers_per_cm": [270, 520, 630, 790, 4450], "gas's_bonds_Å": [0.738], "nearest_contacts_Å": "H···O 2.22, H···O 2.31, H···O 2.34, H···O 2.34, H···O 2.34, H···O 2.62", "gas's_Bader_charge": 0.01, "from_its_centre_to_the_untouched_film's_nearest_atom_Å": 2.12, "film's_largest_move_Å": "O 0.22", "film's_strain_energy_eV": 0.11, "film's_bonds_changed": "none", "gas's_atoms_from_its_centre_Å": "H 0.29 -0.23 -0.01; H -0.29 0.23 0.01", "film's_atoms_within_4_Å_of_that_centre": "O -0.15 -1.44 -1.82; O 1.53 1.65 0.61; O -1.87 -1.36 0.52; O -1.00 0.81 2.16; O 2.25 -0.15 -1.28; Nb 0.86 1.22 2.26; O -0.31 1.52 -2.28; O 1.39 -0.53 2.59; Nb -1.67 -2.43 -1.16; Nb -2.10 -0.80 2.29; Nb 1.48 -1.13 -2.75; Nb 2.87 1.56 -0.87; O -2.76 -0.70 -2.31; Nb -1.87 0.79 -3.10; O -2.94 1.94 -1.57; O -0.94 -3.85 -0.34; O 3.11 -1.97 1.56"}}, "barrier_to_diffusion_eV": {"r²SCAN+rVV10": 0.68, "rev-vdW-DF2": 0.68, "PBE0-D3(BJ)": 0.68, "r²SCAN": 0.68}, "the_step_across_that_top_in_r²SCAN+rVV10": {"gas's_move_Å": 7.4, "film's_largest_move_Å": 0.1, "smallest_ring_found_that_the_gas_passes_through": "Nb₅O₅", "top_above_the_minima_on_its_two_sides,_at_the_relaxations'_settings_eV": [0.61, 0.51]}}, "cell 4": {"search": "The potential tried 74 windows and relaxed 39 hops among 27 sites, in 32,700 force calls. The path repeats after 16.9 Å. DFT was run at 1 of its 7 tops, and at 2 of rival paths.", "highest_top": {"energy_above_the_free_gas_eV": {"r²SCAN+rVV10": 0.7, "rev-vdW-DF2": 0.77, "PBE0-D3(BJ)": 0.69, "r²SCAN": 0.81}, "r²SCAN+rVV10": {"it_is": "a converged saddle", "zero-point_energy_above_the_free_gas's_eV": 0.15, "gas's_wavenumbers_per_cm": [430, 560, 720, 800, 4260], "gas's_bonds_Å": [0.748], "nearest_contacts_Å": "H···O 1.93, H···O 2.07, H···O 2.15, H···O 2.32, H···Nb 2.45, H···O 2.47", "gas's_Bader_charge": 0.0, "from_its_centre_to_the_untouched_film's_nearest_atom_Å": 1.95, "film's_largest_move_Å": "O 0.44", "film's_strain_energy_eV": 0.36, "film's_bonds_changed": "none", "gas's_atoms_from_its_centre_Å": "H 0.15 -0.33 -0.09; H -0.15 0.33 0.09", "film's_atoms_within_4_Å_of_that_centre": "O -1.36 1.84 0.09; O 1.33 1.87 0.32; O 0.19 -2.10 -1.14; O -2.21 -0.92 -0.49; Nb 2.32 0.32 0.85; O 1.50 -1.34 1.51; O 2.57 -1.22 -0.83; Nb -1.54 -1.76 -2.07; Nb 1.26 -2.84 0.40; O -1.54 -1.54 2.46; Nb 0.16 3.34 -0.12; Nb -2.94 -1.20 1.29; Nb 1.79 -1.88 -2.52; O -0.26 -3.46 1.06; Nb -3.14 1.85 -0.22; O 0.04 -1.51 -3.39; O -3.34 0.74 1.58; O 2.71 1.00 2.53; O -0.17 1.40 -3.60; O -0.37 3.42 -1.90; O 3.83 0.92 -0.10"}}, "barrier_to_diffusion_eV": {"r²SCAN+rVV10": 0.86, "rev-vdW-DF2": 0.87, "PBE0-D3(BJ)": 0.9, "r²SCAN": 0.86}, "the_step_across_that_top_in_r²SCAN+rVV10": {"gas's_move_Å": 4.3, "film's_largest_move_Å": 0.2, "smallest_ring_found_that_the_gas_passes_through": "Nb₆O₆", "top_above_the_minima_on_its_two_sides,_at_the_relaxations'_settings_eV": [0.53, 0.75]}}, "cell 5": {"search": "The potential tried 72 windows and relaxed 32 hops among 35 sites, in 20,864 force calls. The path repeats after 11.8 Å. DFT was run at 2 of its 5 tops, and at 0 of rival paths.", "highest_top": {"energy_above_the_free_gas_eV": {"r²SCAN+rVV10": 0.18, "rev-vdW-DF2": 0.23, "PBE0-D3(BJ)": 0.16, "r²SCAN": 0.29}, "r²SCAN+rVV10": {"it_is": "a converged saddle", "zero-point_energy_above_the_free_gas's_eV": 0.1, "gas's_wavenumbers_per_cm": [220, 330, 420, 580, 4400], "gas's_bonds_Å": [0.743], "nearest_contacts_Å": "H···O 2.27, H···O 2.45, H···O 2.57, H···O 2.59, H···O 2.66, H···O 2.71", "gas's_Bader_charge": 0.0, "from_its_centre_to_the_untouched_film's_nearest_atom_Å": 2.01, "film's_largest_move_Å": "O 0.62", "film's_strain_energy_eV": 0.13, "film's_bonds_changed": {"made": {"Nb–O": 1}}, "gas's_atoms_from_its_centre_Å": "H 0.25 0.26 0.09; H -0.25 -0.26 -0.09", "film's_atoms_within_4_Å_of_that_centre": "O 2.06 -0.03 1.43; O -1.61 0.96 -1.72; O -2.17 1.13 0.95; O 1.55 -2.20 -0.42; O -0.43 -1.37 -2.40; O -0.06 1.11 2.65; Nb 2.12 -1.93 1.33; Nb 1.36 -1.65 -2.33; O 2.71 -0.27 -1.82; Nb -1.91 0.34 2.68; O -1.79 -1.35 2.45; Nb -2.97 1.68 -0.62; Nb -2.39 -0.69 -2.45; Nb 1.64 0.69 3.19; O 1.02 -2.84 2.48; O -2.51 -2.55 -1.72"}}, "barrier_to_diffusion_eV": {"r²SCAN+rVV10": 0.38, "rev-vdW-DF2": 0.4, "PBE0-D3(BJ)": 0.36, "r²SCAN": 0.39}, "the_step_across_that_top_in_r²SCAN+rVV10": {"gas's_move_Å": 3.7, "film's_largest_move_Å": 0.6, "smallest_ring_found_that_the_gas_passes_through": "Nb₆O₆", "top_above_the_minima_on_its_two_sides,_at_the_relaxations'_settings_eV": [0.28, 0.12]}}}, "run_times": ["r²SCAN+rVV10 relaxation and vibrations of the free gas, in VASP (2 atoms): 198 s on 16 vCPUs (AMD EPYC).", "single points in r²SCAN+rVV10, then rev-vdW-DF2, then r²SCAN, then PBE0-D3(BJ), in VASP, 16 runs (2 to 107 atoms): 162 to 6,690 s each on 16 vCPUs (AMD EPYC, Intel Xeon).", "r²SCAN+rVV10 relaxation of the film alone, in VASP, 8 runs (105 atoms): 779 to 1,860 s each on 16 vCPUs (AMD EPYC, Intel Xeon).", "the search for sites and paths with the learned potential PET-MAD-S 1.6, 5 runs (107 atoms): 2,210 to 7,195 s each on 16 vCPUs (AMD EPYC, Intel Xeon).", "r²SCAN+rVV10 relaxation of the gas at a site, in VASP, 20 runs (107 atoms): 375 to 3,341 s each on 16 vCPUs (AMD EPYC, Intel Xeon).", "r²SCAN+rVV10 search for the saddle at a top, in VASP, 14 runs (107 atoms): 654 to 4,147 s each on 16 vCPUs (AMD EPYC, Intel Xeon).", "r²SCAN+rVV10 relaxations from both sides of the highest top, in VASP, 5 runs (107 atoms): 2,429 to 3,388 s each on 16 vCPUs (AMD EPYC, Intel Xeon).", "single points in r²SCAN+rVV10, in VASP, 10 runs (105 atoms): 338 to 736 s each on 16 vCPUs (AMD EPYC, Intel Xeon).", "r²SCAN+rVV10 vibrations of the gas in the held film, in VASP, 10 runs (107 atoms): 586 to 1,710 s each on 16 vCPUs (AMD EPYC, Intel Xeon)."]}